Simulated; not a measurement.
{"formula": "ZnGa2Te2S2", "space_group": "C2", "property": "effective masses", "method": {"name": "r²SCAN+rVV10 without spin–orbit coupling or phonons, as the bare bands' conductivity masses, averaged over each edge's carriers at 300 K", "program": "The DFT code and BoltzTraP2 26.3.1", "known_error": "In our tests against HSE06 with spin–orbit coupling, r²SCAN's mean masses were 8% off for the electrons of 12 semiconductors and 13% off for the holes of nine, which were mostly too light."}, "notes": ["A carrier's mass is the harmonic mean over directions.", "The distance to the next band is the least at one k-point, among the states within 0.1 eV of the edge.", "Spin–orbit coupling on its heavy atoms can change the masses markedly.", "Coordinates of k are in the reciprocal axes of the conventional cell.", "The remaining notes are on the crystal's structure and ground state.", "The gap in r²SCAN+rVV10 is typically 20 to 30% too narrow, by our tests."], "values": {"electron_mass_mₑ": 0.26, "electron_masses_by_direction_mₑ": {"along a": 0.21, "along b": 0.27, "normal to the ab plane": 0.34}, "electron_density_of_states_mass_mₑ": 0.26, "effective_density_of_conduction_states_at_300_K_per_cm3": 3.3e+18, "conduction_bottom_at": "zone-boundary point k = (1, 0, −0.5)", "distance_to_the_next_conduction_band_eV": 1.13, "hole_mass_mₑ": 0.38, "hole_masses_by_direction_mₑ": {"along a": 0.14, "along b": 1.3, "normal to the ab plane": 9.3}, "hole_density_of_states_mass_mₑ": 1.3, "effective_density_of_valence_states_at_300_K_per_cm3": 3.9e+19, "valence_top_at": "Γ", "distance_to_the_next_valence_band_eV": 0.46}, "structure": {"cell": {"a": 7.888, "b": 10.886, "c": 5.679, "beta": 133.11}, "sites": [["Zn", "2a", 0, 0, 0], ["Ga", "2a", 0, 0.4956, 0], ["Ga", "2b", 0, 0.723, 0.5], ["Te", "4c", 0.2265, 0.3522, 0.5007], ["S", "4c", 0.2343, 0.6162, 0.9812]], "relaxed_in": "r²SCAN+rVV10", "starting_structure": "a calculated one from the Open Quantum Materials Database"}, "ground_state": {"method": "r²SCAN+rVV10", "program": "dft", "energy_above_hull_meV_per_atom": 50, "magnetic_order": "none"}, "run_times": {"this_property": ["r²SCAN+rVV10 single point with band energies (7 atoms, 60 k-points, bands at 88 k-points): 19 s on 4 vCPUs (AMD EPYC).", "r²SCAN+rVV10 single point with band energies, 4 runs (7 atoms, 60 k-points): from 11 s (bands at 260 k-points) to 15 s (bands at 283 k-points) on 16 vCPUs (AMD EPYC), summing to 51 s.", "BoltzTraP2, band interpolation and Boltzmann transport (7 atoms, 2 bands, 603 irreducible k-points): 7 s on 4 vCPUs (Intel Xeon).", "Together these used 15 vCPU-minutes."]}}